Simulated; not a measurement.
{"material": "monolayer WSe₂ on Ti(10-11)", "family": "contacts to monolayer semiconductors", "design": {"channel": "WSe2", "contact": "Ti", "face": "(10-11)"}, "system": "monolayer WSe₂ on Ti(10-11)", "channel": "WSe₂", "contact": "Ti", "contact_structure": "hcp", "contact_face": "(10-11)", "method": "One unstrained sheet on a slab of the contact, relaxed in r²SCAN+rVV10 by our DFT code, with 0.1 eV of Gaussian smearing, from a structure that the learned potential PET-MAD had chosen and relaxed. The free sheet's HSE06 band edges, with spin–orbit shifts from r²SCAN in VASP, are placed by the electrostatic potential at the sheet's innermost atoms. The values are the cells' weighted mean.", "check_against_measurements": {"summary": "Against published spectra of 18 monolayers on clean conductors (such as those of Bruix et al.), hole barriers were 0.20 eV off (root mean square, and 0.64 at worst), and the change from one channel to another 0.13 eV off, while three monolayer transistors' electron barriers (Xing et al. and Liu et al.) were 0.16 to 0.63 eV under the calculated ones. The change from one contact to another is much less sure: in those spectra it was 0.23 eV off, no better than predicting no change (0.20), and in devices, mostly of thicker flakes that were calculated as one sheet, it was 0.34 eV off against 0.42, a gain that rests on one laboratory's series, with only 5 of 14 large calculated changes measured at half their size or more. One more measured contact gave no result, as its relaxation didn't settle. A later comparison, with one spectrum each of MoSSe, WSSe, PtTe₂, phosphorene, arsenene and PbI₂ (such as that of Sakano et al.), was worse: their hole barriers were 0.38 eV off (0.73 for phosphorene), and a change of channel 0.41 eV, against 0.73 for predicting none. Beyond those, only the dichalcogenides of Mo and W, PtSe₂, InSe and GaSe were compared. The other properties, the metallic compounds and most of the other contacts weren't.", "properties": {"electron barrier": {"bar": "missed, with an error of 0.23 eV in a change of contact in spectra, against 0.20 for predicting no change, though it met the bar in devices and, over all the spectra, for a change of channel", "least_change_taken_as_resolved": "0.45 eV"}, "hole barrier": {"bar": "missed, with an error of 0.23 eV in a change of contact in spectra, against 0.20 for predicting no change, though it met the bar in devices and, over all the spectra, for a change of channel", "least_change_taken_as_resolved": "0.45 eV"}}, "failed": {"a barrier's change between two contacts, against spectra": "an error in a change of 0.23 eV, against a bar of 0.40 and 0.20 for predicting no change, though it beat that against devices"}}, "limits": "This is an ideal, clean and static contact to an undoped sheet, unlike a metal that is evaporated straight onto one. The free sheet's edges are moved rigidly, which leaves out the contact's screening of the gap and the mixing of their states. Barriers read from transistors can be far lower. Only pure Fe, Co and Ni have spin, and no charge density wave is looked for. The sheet can shift one thin slab's work function by up to about 0.3 eV.", "caution": "Some of these results are doubtful; see the notes after them.", "definitions": "The electron barrier is the sheet's conduction edge less the Fermi level, and the hole barrier the Fermi level less its valence edge. The spacing is between the two facing planes of atoms. The work of separation parts the two without letting either relax.", "free_sheet": {"structure": "2H", "lattice_A": [3.299, 3.299], "ionisation_energy_eV": 5.229, "electron_affinity_eV": 3.48}, "values": {"electron_barrier_eV": 0.762, "hole_barrier_eV": 0.987, "work_function_of_slab_underside_eV": 4.129, "vacuum_level_change_on_adding_sheet_eV": 0.106, "rigid_work_of_separation_J_per_m2": 1.741, "spacing_between_outer_planes_A": 2.061}, "cells": [{"contact_thickness": "8 planes", "contact_strains": [0.0156, -0.0236], "area_A2": 122.51, "weight": 0.5, "values": {"electron_barrier_eV": 0.769, "hole_barrier_eV": 0.98, "work_function_of_slab_underside_eV": 4.128, "vacuum_level_change_on_adding_sheet_eV": 0.114, "rigid_work_of_separation_J_per_m2": 1.745, "spacing_between_outer_planes_A": 2.064}, "largest_force_eV_per_A": 0.023, "structure_from_learned_potential": {"cell_A": [[-3.299, 11.427, 0.0], [-8.247, -8.57, 0.0], [0.0, 0.0, 26.601]], "symbols": ["W", "Se", "Se", "W", "Se", "Se", "W", "Se", "Se", "W", "Se", "Se", "W", "Se", "Se", "W", "Se", "Se", "W", "Se", "Se", "W", "Se", "Se", "W", "Se", "Se", "W", "Se", "Se", "W", "Se", "Se", "W", "Se", "Se", "W", "Se", "Se", "Ti", "Ti", "Ti", "Ti", "Ti", "Ti", "Ti", "Ti", "Ti", "Ti", "Ti", "Ti", "Ti", "Ti", "Ti", "Ti", "Ti", "Ti", "Ti", "Ti", "Ti", "Ti", "Ti", "Ti", "Ti", "Ti", "Ti", "Ti", "Ti", "Ti", "Ti", "Ti", "Ti", "Ti", "Ti", "Ti", "Ti", "Ti", "Ti", "Ti", "Ti", "Ti", "Ti", "Ti", "Ti", "Ti", "Ti", "Ti", "Ti", "Ti", "Ti", "Ti", "Ti", "Ti", "Ti", "Ti", "Ti", "Ti", "Ti", "Ti", "Ti", "Ti", "Ti", "Ti"], "positions_A": [[-12.231, -6.37, 17.798], [-12.28, -4.36, 19.364], [-12.356, -4.388, 16.21], [-14.105, -3.424, 17.806], [-13.923, -1.495, 19.424], [-13.865, -1.596, 16.032], [-15.496, -0.546, 17.692], [-15.569, 1.303, 19.403], [-15.558, 1.339, 15.862], [-10.531, -3.395, 17.734], [-10.608, -1.518, 19.397], [-10.666, -1.498, 15.866], [-12.254, -0.605, 17.736], [-12.293, 1.326, 19.381], [-12.271, 1.365, 16.1], [-13.977, 2.336, 17.749], [-13.946, 4.159, 19.507], [-13.934, 4.216, 16.045], [-8.979, -0.635, 17.69], [-8.972, 1.284, 19.387], [-8.952, 1.37, 16.073], [-10.604, 2.299, 17.779], [-10.644, 4.21, 19.431], [-10.691, 4.237, 16.16], [-12.374, 5.191, 17.807], [-12.314, 7.067, 19.495], [-12.276, 7.008, 15.994], [-5.634, -0.641, 17.727], [-5.717, 1.299, 19.39], [-5.73, 1.363, 16.143], [-7.372, 2.45, 17.793], [-7.356, 4.202, 19.601], [-7.336, 4.204, 15.957], [-8.877, 5.038, 17.789], [-8.976, 7.068, 19.329], [-9.047, 7.027, 16.132], [-10.761, 8.031, 17.764], [-10.626, 9.921, 19.398], [-10.574, 9.872, 15.987], [-2.668, 4.979, 14.164], [-4.673, 2.733, 13.992], [0.107, 0.232, 13.923], [-6.786, 0.545, 13.885], [-1.999, -1.87, 13.856], [-8.89, -1.584, 13.876], [-4.102, -3.758, 14.192], [-6.06, -6.109, 14.082], [-4.846, 6.7, 13.486], [-6.828, 4.483, 13.432], [-2.104, 1.931, 13.488], [-8.874, 2.302, 13.522], [-4.164, -0.234, 13.499], [-2.702, 8.712, 13.53], [-6.261, -2.288, 13.49], [-8.308, -4.448, 13.46], [-2.507, 6.539, 11.772], [-4.569, 4.396, 11.772], [-8.074, -6.674, 11.772], [-6.63, 2.254, 11.772], [-1.888, -0.246, 11.772], [-8.692, 0.111, 11.772], [-3.95, -2.389, 11.772], [-6.012, -4.531, 11.772], [-4.505, 8.462, 11.353], [-6.567, 6.319, 11.353], [-1.825, 3.82, 11.353], [-8.629, 4.177, 11.353], [-3.887, 1.677, 11.353], [-10.691, 2.034, 11.353], [-5.949, -0.466, 11.353], [-8.01, -2.608, 11.353], [-10.58, -0.135, 9.507], [-4.395, 6.293, 9.507], [-7.9, -4.778, 9.507], [-6.457, 4.15, 9.507], [-1.715, 1.65, 9.507], [-8.519, 2.007, 9.507], [-3.777, -0.492, 9.507], [-5.838, -2.635, 9.507], [-1.033, -1.069, 9.058], [-3.095, -3.212, 9.058], [-1.652, 5.716, 9.058], [-5.157, -5.354, 9.058], [-3.714, 3.573, 9.058], [-7.218, -7.497, 9.058], [-5.775, 1.431, 9.058], [-7.837, -0.712, 9.058], [-10.407, 1.761, 7.38], [-4.222, 8.189, 7.38], [-7.727, -2.881, 7.38], [-6.284, 6.046, 7.38], [-1.542, 3.547, 7.38], [-8.345, 3.904, 7.38], [-3.604, 1.404, 7.38], [-5.665, -0.738, 7.38], [-0.86, 0.828, 7.0], [-2.922, -1.315, 7.0], [-9.725, -0.958, 7.0], [-4.983, -3.458, 7.0], [-3.54, 5.47, 7.0], [-7.045, -5.6, 7.0], [-5.602, 3.327, 7.0], [-7.664, 1.185, 7.0]]}, "structure_after_dft": {"cell_A": [[-3.299, 11.427, 0.0], [-8.247, -8.57, 0.0], [0.0, 0.0, 26.601]], "symbols": ["W", "Se", "Se", "W", "Se", "Se", "W", "Se", "Se", "W", "Se", "Se", "W", "Se", "Se", "W", "Se", "Se", "W", "Se", "Se", "W", "Se", "Se", "W", "Se", "Se", "W", "Se", "Se", "W", "Se", "Se", "W", "Se", "Se", "W", "Se", "Se", "Ti", "Ti", "Ti", "Ti", "Ti", "Ti", "Ti", "Ti", "Ti", "Ti", "Ti", "Ti", "Ti", "Ti", "Ti", "Ti", "Ti", "Ti", "Ti", "Ti", "Ti", "Ti", "Ti", "Ti", "Ti", "Ti", "Ti", "Ti", "Ti", "Ti", "Ti", "Ti", "Ti", "Ti", "Ti", "Ti", "Ti", "Ti", "Ti", "Ti", "Ti", "Ti", "Ti", "Ti", "Ti", "Ti", "Ti", "Ti", "Ti", "Ti", "Ti", "Ti", "Ti", "Ti", "Ti", "Ti", "Ti", "Ti", "Ti", "Ti", "Ti", "Ti", "Ti", "Ti"], "positions_A": [[-12.15, -6.424, 17.821], [-12.238, -4.431, 19.415], [-12.319, -4.474, 16.154], [-13.981, -3.474, 17.831], [-13.9, -1.537, 19.414], [-13.808, -1.668, 16.007], [-15.523, -0.666, 17.686], [-15.547, 1.226, 19.371], [-15.549, 1.274, 15.872], [-10.576, -3.43, 17.758], [-10.572, -1.582, 19.447], [-10.609, -1.525, 15.858], [-12.192, -0.707, 17.756], [-12.281, 1.264, 19.38], [-12.27, 1.294, 16.116], [-13.956, 2.371, 17.79], [-13.916, 4.12, 19.588], [-13.906, 4.151, 16.001], [-8.976, -0.607, 17.736], [-8.961, 1.244, 19.479], [-8.938, 1.327, 16.045], [-10.544, 2.218, 17.805], [-10.611, 4.144, 19.446], [-10.672, 4.144, 16.15], [-12.363, 5.052, 17.842], [-12.274, 7.012, 19.441], [-12.239, 6.95, 16.076], [-5.63, -0.656, 17.738], [-5.665, 1.261, 19.416], [-5.702, 1.313, 16.109], [-7.364, 2.295, 17.83], [-7.333, 4.155, 19.521], [-7.303, 4.13, 16.052], [-8.91, 5.076, 17.79], [-8.926, 7.013, 19.402], [-9.05, 6.991, 16.019], [-10.621, 7.968, 17.801], [-10.596, 9.89, 19.405], [-10.58, 9.837, 16.01], [-2.586, 4.917, 14.142], [-4.63, 2.706, 13.962], [0.133, 0.201, 13.905], [-6.718, 0.536, 13.849], [-1.948, -1.916, 13.856], [-8.841, -1.583, 13.831], [-4.051, -3.806, 14.183], [-6.049, -6.176, 14.047], [-4.845, 6.652, 13.516], [-6.828, 4.449, 13.464], [-2.066, 1.924, 13.457], [-8.854, 2.272, 13.488], [-4.117, -0.222, 13.503], [-2.678, 8.745, 13.522], [-6.216, -2.299, 13.537], [-8.302, -4.485, 13.519], [-2.507, 6.539, 11.738], [-4.569, 4.396, 11.738], [-8.074, -6.674, 11.738], [-6.63, 2.254, 11.738], [-1.888, -0.246, 11.738], [-8.692, 0.111, 11.738], [-3.95, -2.389, 11.738], [-6.012, -4.531, 11.738], [-4.505, 8.462, 11.369], [-6.567, 6.319, 11.369], [-1.825, 3.82, 11.369], [-8.629, 4.177, 11.369], [-3.887, 1.677, 11.369], [-10.691, 2.034, 11.369], [-5.949, -0.466, 11.369], [-8.01, -2.608, 11.369], [-10.58, -0.135, 9.499], [-4.395, 6.293, 9.499], [-7.9, -4.778, 9.499], [-6.457, 4.15, 9.499], [-1.715, 1.65, 9.499], [-8.519, 2.007, 9.499], [-3.777, -0.492, 9.499], [-5.838, -2.635, 9.499], [-1.033, -1.069, 9.116], [-3.095, -3.212, 9.116], [-1.652, 5.716, 9.116], [-5.157, -5.354, 9.116], [-3.714, 3.573, 9.116], [-7.218, -7.497, 9.116], [-5.775, 1.431, 9.116], [-7.837, -0.712, 9.116], [-10.407, 1.761, 7.352], [-4.222, 8.189, 7.352], [-7.727, -2.881, 7.352], [-6.284, 6.046, 7.352], [-1.542, 3.547, 7.352], [-8.345, 3.904, 7.352], [-3.604, 1.404, 7.352], [-5.665, -0.738, 7.352], [-0.86, 0.828, 6.972], [-2.922, -1.315, 6.972], [-9.725, -0.958, 6.972], [-4.983, -3.458, 6.972], [-3.54, 5.47, 6.972], [-7.045, -5.6, 6.972], [-5.602, 3.327, 6.972], [-7.664, 1.185, 6.972]]}}, {"contact_thickness": "10 planes", "contact_strains": [0.0156, -0.0236], "area_A2": 122.51, "weight": 0.5, "values": {"electron_barrier_eV": 0.755, "hole_barrier_eV": 0.994, "work_function_of_slab_underside_eV": 4.129, "vacuum_level_change_on_adding_sheet_eV": 0.097, "rigid_work_of_separation_J_per_m2": 1.736, "spacing_between_outer_planes_A": 2.058}, "largest_force_eV_per_A": 0.036, "structure_from_learned_potential": {"cell_A": [[-3.299, 11.427, 0.0], [-8.247, -8.57, 0.0], [0.0, 0.0, 28.84]], "symbols": ["W", "Se", "Se", "W", "Se", "Se", "W", "Se", "Se", "W", "Se", "Se", "W", "Se", "Se", "W", "Se", "Se", "W", "Se", "Se", "W", "Se", "Se", "W", "Se", "Se", "W", "Se", "Se", "W", "Se", "Se", "W", "Se", "Se", "W", "Se", "Se", "Ti", "Ti", "Ti", "Ti", "Ti", "Ti", "Ti", "Ti", "Ti", "Ti", "Ti", "Ti", "Ti", "Ti", "Ti", "Ti", "Ti", "Ti", "Ti", "Ti", "Ti", "Ti", "Ti", "Ti", "Ti", "Ti", "Ti", "Ti", "Ti", "Ti", "Ti", "Ti", "Ti", "Ti", "Ti", "Ti", "Ti", "Ti", "Ti", "Ti", "Ti", "Ti", "Ti", "Ti", "Ti", "Ti", "Ti", "Ti", "Ti", "Ti", "Ti", "Ti", "Ti", "Ti", "Ti", "Ti", "Ti", "Ti", "Ti", "Ti", "Ti", "Ti", "Ti", "Ti", "Ti", "Ti", "Ti", "Ti", "Ti", "Ti", "Ti", "Ti", "Ti", "Ti", "Ti", "Ti", "Ti", "Ti", "Ti", "Ti"], "positions_A": [[-12.211, -6.379, 20.045], [-12.257, -4.38, 21.618], [-12.335, -4.406, 18.448], [-14.07, -3.442, 20.054], [-13.902, -1.512, 21.671], [-13.845, -1.613, 18.279], [-15.478, -0.568, 19.939], [-15.547, 1.286, 21.645], [-15.536, 1.321, 18.112], [-10.516, -3.422, 19.982], [-10.586, -1.536, 21.638], [-10.641, -1.518, 18.127], [-12.237, -0.616, 19.983], [-12.27, 1.308, 21.632], [-12.244, 1.345, 18.337], [-13.948, 2.311, 19.993], [-13.922, 4.14, 21.747], [-13.909, 4.198, 18.297], [-8.95, -0.644, 19.939], [-8.952, 1.268, 21.638], [-8.93, 1.354, 18.316], [-10.583, 2.276, 20.025], [-10.62, 4.188, 21.679], [-10.666, 4.216, 18.406], [-12.344, 5.172, 20.054], [-12.29, 7.05, 21.741], [-12.253, 6.991, 18.247], [-5.617, -0.656, 19.974], [-5.691, 1.28, 21.638], [-5.705, 1.344, 18.387], [-7.348, 2.421, 20.04], [-7.331, 4.182, 21.84], [-7.312, 4.186, 18.217], [-8.86, 5.027, 20.036], [-8.952, 7.05, 21.582], [-9.026, 7.01, 18.375], [-10.732, 8.011, 20.012], [-10.604, 9.903, 21.648], [-10.554, 9.852, 18.235], [-2.65, 4.969, 16.404], [-4.663, 2.728, 16.23], [0.115, 0.227, 16.164], [-6.777, 0.542, 16.126], [-1.99, -1.878, 16.098], [-8.878, -1.587, 16.122], [-4.087, -3.773, 16.431], [-6.052, -6.116, 16.318], [-4.832, 6.685, 15.736], [-6.821, 4.474, 15.685], [-2.094, 1.922, 15.739], [-8.865, 2.294, 15.771], [-4.153, -0.242, 15.752], [-2.693, 8.706, 15.786], [-6.25, -2.298, 15.743], [-8.296, -4.46, 15.71], [-2.507, 6.539, 14.01], [-4.569, 4.396, 14.01], [-8.074, -6.674, 14.01], [-6.63, 2.254, 14.01], [-1.888, -0.246, 14.01], [-8.692, 0.111, 14.01], [-3.95, -2.389, 14.01], [-6.012, -4.531, 14.01], [-4.505, 8.462, 13.595], [-6.567, 6.319, 13.595], [-1.825, 3.82, 13.595], [-8.629, 4.177, 13.595], [-3.887, 1.677, 13.595], [-10.691, 2.034, 13.595], [-5.949, -0.466, 13.595], [-8.01, -2.608, 13.595], [-10.58, -0.135, 11.757], [-4.395, 6.293, 11.757], [-7.9, -4.778, 11.757], [-6.457, 4.15, 11.757], [-1.715, 1.65, 11.757], [-8.519, 2.007, 11.757], [-3.777, -0.492, 11.757], [-5.838, -2.635, 11.757], [-1.033, -1.069, 11.34], [-3.095, -3.212, 11.34], [-1.652, 5.716, 11.34], [-5.157, -5.354, 11.34], [-3.714, 3.573, 11.34], [-7.218, -7.497, 11.34], [-5.775, 1.431, 11.34], [-7.837, -0.712, 11.34], [-10.407, 1.761, 9.507], [-4.222, 8.189, 9.507], [-7.727, -2.881, 9.507], [-6.284, 6.046, 9.507], [-1.542, 3.547, 9.507], [-8.345, 3.904, 9.507], [-3.604, 1.404, 9.507], [-5.665, -0.738, 9.507], [-0.86, 0.828, 9.06], [-2.922, -1.315, 9.06], [-9.725, -0.958, 9.06], [-4.983, -3.458, 9.06], [-3.54, 5.47, 9.06], [-7.045, -5.6, 9.06], [-5.602, 3.327, 9.06], [-7.664, 1.185, 9.06], [-10.234, 3.658, 7.379], [-4.049, 10.086, 7.379], [-7.554, -0.985, 7.379], [-6.11, 7.943, 7.379], [-9.615, -3.127, 7.379], [-8.172, 5.8, 7.379], [-3.43, 3.301, 7.379], [-5.492, 1.158, 7.379], [-8.934, -5.846, 7.0], [-2.748, 0.581, 7.0], [-9.552, 0.938, 7.0], [-4.81, -1.561, 7.0], [-3.367, 7.366, 7.0], [-6.872, -3.704, 7.0], [-5.429, 5.224, 7.0], [-7.49, 3.081, 7.0]]}, "structure_after_dft": {"cell_A": [[-3.299, 11.427, 0.0], [-8.247, -8.57, 0.0], [0.0, 0.0, 28.84]], "symbols": ["W", "Se", "Se", "W", "Se", "Se", "W", "Se", "Se", "W", "Se", "Se", "W", "Se", "Se", "W", "Se", "Se", "W", "Se", "Se", "W", "Se", "Se", "W", "Se", "Se", "W", "Se", "Se", "W", "Se", "Se", "W", "Se", "Se", "W", "Se", "Se", "Ti", "Ti", "Ti", "Ti", "Ti", "Ti", "Ti", "Ti", "Ti", "Ti", "Ti", "Ti", "Ti", "Ti", "Ti", "Ti", "Ti", "Ti", "Ti", "Ti", "Ti", "Ti", "Ti", "Ti", "Ti", "Ti", "Ti", "Ti", "Ti", "Ti", "Ti", "Ti", "Ti", "Ti", "Ti", "Ti", "Ti", "Ti", "Ti", "Ti", "Ti", "Ti", "Ti", "Ti", "Ti", "Ti", "Ti", "Ti", "Ti", "Ti", "Ti", "Ti", "Ti", "Ti", "Ti", "Ti", "Ti", "Ti", "Ti", "Ti", "Ti", "Ti", "Ti", "Ti", "Ti", "Ti", "Ti", "Ti", "Ti", "Ti", "Ti", "Ti", "Ti", "Ti", "Ti", "Ti", "Ti", "Ti", "Ti", "Ti"], "positions_A": [[-12.16, -6.414, 20.061], [-12.244, -4.429, 21.659], [-12.324, -4.47, 18.394], [-13.986, -3.47, 20.072], [-13.9, -1.538, 21.663], [-13.805, -1.666, 18.24], [-15.508, -0.658, 19.931], [-15.548, 1.229, 21.613], [-15.544, 1.284, 18.12], [-10.569, -3.454, 20.0], [-10.573, -1.582, 21.667], [-10.605, -1.532, 18.125], [-12.212, -0.691, 19.997], [-12.273, 1.269, 21.628], [-12.261, 1.294, 18.342], [-13.944, 2.352, 20.028], [-13.916, 4.118, 21.813], [-13.904, 4.151, 18.255], [-8.955, -0.604, 19.975], [-8.959, 1.245, 21.717], [-8.934, 1.326, 18.281], [-10.544, 2.218, 20.042], [-10.609, 4.144, 21.686], [-10.671, 4.149, 18.389], [-12.354, 5.066, 20.083], [-12.273, 7.011, 21.695], [-12.238, 6.949, 18.306], [-5.638, -0.664, 19.979], [-5.666, 1.259, 21.656], [-5.702, 1.31, 18.355], [-7.362, 2.297, 20.071], [-7.332, 4.154, 21.765], [-7.302, 4.131, 18.286], [-8.907, 5.068, 20.032], [-8.928, 7.016, 21.634], [-9.049, 6.998, 18.275], [-10.64, 7.975, 20.043], [-10.596, 9.888, 21.655], [-10.575, 9.834, 18.233], [-2.6, 4.917, 16.386], [-4.639, 2.699, 16.204], [0.138, 0.208, 16.151], [-6.732, 0.521, 16.099], [-1.949, -1.906, 16.091], [-8.867, -1.592, 16.077], [-4.053, -3.784, 16.442], [-6.044, -6.164, 16.304], [-4.85, 6.664, 15.746], [-6.829, 4.456, 15.7], [-2.07, 1.924, 15.702], [-8.856, 2.279, 15.725], [-4.122, -0.219, 15.74], [-2.686, 8.754, 15.755], [-6.227, -2.31, 15.761], [-8.302, -4.484, 15.748], [-2.507, 6.539, 13.987], [-4.569, 4.396, 13.987], [-8.074, -6.674, 13.987], [-6.63, 2.254, 13.987], [-1.888, -0.246, 13.987], [-8.692, 0.111, 13.987], [-3.95, -2.389, 13.987], [-6.012, -4.531, 13.987], [-4.505, 8.462, 13.6], [-6.567, 6.319, 13.6], [-1.825, 3.82, 13.6], [-8.629, 4.177, 13.6], [-3.887, 1.677, 13.6], [-10.691, 2.034, 13.6], [-5.949, -0.466, 13.6], [-8.01, -2.608, 13.6], [-10.58, -0.135, 11.749], [-4.395, 6.293, 11.749], [-7.9, -4.778, 11.749], [-6.457, 4.15, 11.749], [-1.715, 1.65, 11.749], [-8.519, 2.007, 11.749], [-3.777, -0.492, 11.749], [-5.838, -2.635, 11.749], [-1.033, -1.069, 11.364], [-3.095, -3.212, 11.364], [-1.652, 5.716, 11.364], [-5.157, -5.354, 11.364], [-3.714, 3.573, 11.364], [-7.218, -7.497, 11.364], [-5.775, 1.431, 11.364], [-7.837, -0.712, 11.364], [-10.407, 1.761, 9.512], [-4.222, 8.189, 9.512], [-7.727, -2.881, 9.512], [-6.284, 6.046, 9.512], [-1.542, 3.547, 9.512], [-8.345, 3.904, 9.512], [-3.604, 1.404, 9.512], [-5.665, -0.738, 9.512], [-0.86, 0.828, 9.125], [-2.922, -1.315, 9.125], [-9.725, -0.958, 9.125], [-4.983, -3.458, 9.125], [-3.54, 5.47, 9.125], [-7.045, -5.6, 9.125], [-5.602, 3.327, 9.125], [-7.664, 1.185, 9.125], [-10.234, 3.658, 7.361], [-4.049, 10.086, 7.361], [-7.554, -0.985, 7.361], [-6.11, 7.943, 7.361], [-9.615, -3.127, 7.361], [-8.172, 5.8, 7.361], [-3.43, 3.301, 7.361], [-5.492, 1.158, 7.361], [-8.934, -5.846, 6.981], [-2.748, 0.581, 6.981], [-9.552, 0.938, 6.981], [-4.81, -1.561, 6.981], [-3.367, 7.366, 6.981], [-6.872, -3.704, 6.981], [-5.429, 5.224, 6.981], [-7.49, 3.081, 6.981]]}}], "notes_on_the_results": {"notes": ["the sheet is chemically bound, by over 1 J/m², so mixed states may lie in its gap, and the barriers only say where the free sheet's edges would lie"]}, "run_times": ["starting structure from the learned potential PET-MAD, 2 runs (103 to 119 atoms): 111 to 113 s each on 16 vCPUs (AMD EPYC).", "r²SCAN+rVV10 relaxation in our DFT code, 2 runs (103 to 119 atoms): 543 to 1,643 s each on 60 vCPUs (AMD EPYC).", "r²SCAN+rVV10 single point in our DFT code, 2 runs (103 to 119 atoms): 165 to 491 s each on 60 vCPUs (AMD EPYC).", "r²SCAN+rVV10 single points on the whole and its two parts in our DFT code, 2 runs (103 to 119 atoms): 196 to 202 s each on 60 vCPUs (AMD EPYC)."]}